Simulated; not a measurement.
{"formula": "SrNi2Rh3", "space_group": "P6/mmm", "property": "orbital make-up of the electronic states", "method": {"name": "r²SCAN, with Löwdin's projections of the states", "program": "our DFT code", "known_error": "In our tests on 61 crystals, our DFT code and VASP agreed within 0.05 eV on a centre and 1 point on a share nine times in ten, but another choice of orbitals often changes a share by 10 to 60% of itself, and typically moves a centre by 0.1 eV, or by 0.3 for an early metal's d and 0.7 for a metal's p."}, "notes": ["Our DFT code projects the states on free atoms' orbitals, made orthogonal by Löwdin's method, and our own script averages over energy, so counts and shares are approximate.", "A shell's centre is the mean energy of the middle 80% of its filled states, over all its element's atoms, and its marks are the means around their 10% and 90% points. Its count includes its share of the bonds, so a formally empty shell has one too.", "Energies are from the Fermi level, and states are counted down to −12 eV. A shell may have gaps between its marks, so its centre is a mean and needn't be a level. Weight in a distant band can pull a mark far out, and the centre too.", "Densities of states are of both spins, and are converged to about 5%, except beside narrow peaks and in dips. Those at the Fermi level are averaged over about 0.1 eV, so beside a steep edge they take in its tail.", "The rest of the states lies in shells that aren't named, such as most elements' outer s, or in no orbital, as between the atoms. Most metals' empty p shells aren't projected on, so their neighbours' counts and shares take in part of that weight.", "The empty d shell of Sr is projected on for the shares, and not for the counts.", "The d shell of Sr is wide enough to take in part of the neighbours' states, so its weight at the Fermi level can be too high."], "caution": "The crystal's structure or ground state is in some doubt; see the notes after the results.", "structure": {"cell": {"a": 5.289, "c": 3.977}, "sites": [["Sr", "1a", 0, 0, 0], ["Ni", "2c", "1/3", "2/3", 0], ["Rh", "3g", 0.5, 0, 0.5]], "relaxed_in": "r²SCAN", "starting_structure": "a calculated one from the Alexandria database"}, "values": {"filled_shells": {"Ni 3d": {"electrons_per_atom": 8.8, "centre_eV": -1.66, "lower_mark_eV": -3.5, "upper_mark_eV": -0.5}, "Rh 4d": {"electrons_per_atom": 8.4, "centre_eV": -2.41, "lower_mark_eV": -4.4, "upper_mark_eV": -0.5}}, "states_at_the_fermi_level_per_eV_per_atom": 1.03, "mean_states_per_eV_per_atom_in_ranges_from_the_fermi_level": {"−1.5 to 0 eV": 1.98, "−0.3 to 0 eV": 1.3, "0 to 0.3 eV": 0.97, "0 to 1.5 eV": 0.66}, "shares_at_the_fermi_level_percent": {"Rh 4d": 54, "Ni 3d": 36, "Sr 4d": 3, "the rest": 7}, "states_at_the_fermi_level_per_eV_per_atom_of_its_element": {"Sr 4d": 0.19, "Ni 3d": 1.12, "Rh 4d": 1.1}}, "ground_state": {"method": "r²SCAN", "program": "our DFT code", "energy_above_hull_meV_per_atom": 58, "magnetic_order": "antiferromagnetic", "kind_of_order_is_decided_in_this_method": false}, "notes_on_the_results": {"notes": ["Within 1.5 eV of the Fermi level the density of states, per eV and atom and averaged over about 0.1 eV, is highest (3.06) at −0.80 eV. It stays above half of that from −1.33 to −0.23 eV. Within 1.5 eV of the Fermi level it is lowest (0.31) at +1.35 eV.", "The remaining notes are on the crystal's structure and ground state.", "The magnetic order is undecided, since the lowest states are too close to rank with confidence. DFT often gives a metal weak moments that the real one lacks, so this one's may not be real."]}, "run_times": {"this_property": ["Our DFT code, r²SCAN single point with density of states, 2 runs (6 atoms, 576 k-points, 3,332-point k-mesh for the density of states, spin-polarised): 40 to 43 s each on 16 vCPUs (AMD EPYC).", "Of these, the runs added for the analysis of the shells (methods run: r²SCAN) used 11 vCPU-minutes.", "Of these, the runs added for the analysis of the Fermi level (methods run: r²SCAN) used 11 vCPU-minutes.", "A calculation may also rest on runs that weren't added for it."]}}